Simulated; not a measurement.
{"formula": "ZrRhPdSn", "space_group": "F-43m", "property": "Mössbauer parameters", "of": {"nucleus": "119Sn"}, "method": {"name": "r²SCAN", "program": "dft", "known_error": "In our tests its isomer shifts missed 27 measured ones by 0.12 mm/s on average, and its splittings were typically a quarter off, and too large for tin(II)."}, "notes": ["The parameters are for atoms at rest. Velocities are for the γ ray of 23.87 keV.", "The isomer shift is against CaSnO₃ or SnO₂, from the density at the nucleus by a straight line that is fitted to the measured shifts of 27 sites. How well it ranks similar crystals hasn't been tested.", "The values leave out spin–orbit coupling."], "structure": {"cell": {"a": 6.541}, "sites": [["Zr", "4a", 0, 0, 0], ["Rh", "4c", 0.25, 0.25, 0.25], ["Pd", "4d", 0.75, 0.75, 0.75], ["Sn", "4b", 0.5, 0.5, 0.5]], "relaxed_in": "r²SCAN", "starting_structure": "a calculated one from the Alexandria database"}, "values": {"sites": {"Sn": {"isomer_shift_mm_per_s": 1.34, "quadrupole_splitting_mm_per_s": 0}}}, "ground_state": {"method": "r²SCAN", "program": "dft", "energy_above_hull_meV_per_atom": 68, "magnetic_order": "none"}, "notes_on_the_results": {"notes": ["By Löwdin's projections, Sn's valence shell holds 1.31 s and 3.04 p electrons. These counts move charge from anions to cations, so they compare only between sites with like neighbours, and to about 0.03 electron. In a few test crystals an s electron was worth about +3.6 mm/s of shift, and a p electron −0.4."]}, "run_times": {"this_property": ["r²SCAN single point with electric field gradients, 2 runs (4 atoms): 31 s (18×18×18 k-mesh) and 55 s (24×24×24 k-mesh) on 4 vCPUs (Intel Xeon).", "r²SCAN single point (4 atoms, 15×15×15 k-mesh): 15 s on 4 vCPUs (AMD EPYC).", "Together these used 6.7 vCPU-minutes."]}}